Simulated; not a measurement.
{"formula": "Cs3TiF7", "space_group": "P4/mbm", "property": "Seebeck coefficient against doping and temperature", "of": {"carriers": "electrons"}, "method": {"name": "Boltzmann equation at a constant relaxation time, on HSE06's bands with spin–orbit coupling, as our own script fitted them to its levels and r²SCAN's", "program": "The DFT code and BoltzTraP2 26.3.1", "known_error": "In our only tests with gaps over 1 eV in r²SCAN, on three oxides and TiCoSb, whose gaps reach 2.2 eV, it fell short of all 14 measured coefficients, typically by a third. Our checks add no k-points between the lines that a note describes, so a value can occasionally be off by several times what they show, above all where many bands cross near an edge, as in a supercell."}, "notes": ["Each mass is that of one parabolic band with as many electrons and the same conductivity or Seebeck coefficient.", "The values without an axis are for grains of all orientations side by side.", "While one sign of carrier conducts, the coefficient depends on how the relaxation time changes with energy, and not on its length. The second set of values has scattering in proportion to the density of states, which in doped crystals missed measurements by more, nearly always falling short, and sometimes had the wrong sign.", "Doping only moves the Fermi level in the static crystal's bands, which is crude at 10²¹ per cm³. Phonon drag and polarons are left out, and whether the crystal can be so doped or so heated isn't calculated.", "The remaining notes are on the crystal's structure and ground state.", "The gap of a halide in r²SCAN is typically 25 to 35% too narrow, by our tests."], "caution": "Some of these results are doubtful; see the notes after them.", "structure": {"cell": {"a": 8.41, "c": 6.311}, "sites": [["Cs", "2a", 0, 0, 0], ["Cs", "4h", 0.191, 0.691, 0.5], ["Ti", "2d", 0, 0.5, 0], ["F", "2b", 0, 0, 0.5], ["F", "4g", 0.1573, 0.6573, 0], ["F", "8k", 0.3898, 0.8898, 0.2123]], "relaxed_in": "r²SCAN", "starting_structure": "a measured one from the Crystallography Open Database"}, "values": {"net_doping_per_cm3": [1e+18, 1e+19, 1e+20, 1e+21], "seebeck_coefficient_microvolt_per_K": {"300 K": [-826, -627, -429, -229], "600 K": [-858, -659, -461, -260], "900 K": [-867, -668, -470, -269]}, "seebeck_coefficient_with_scattering_by_density_of_states_microvolt_per_K": {"300 K": [-780, -582, -383, -183], "600 K": [-832, -634, -435, -234], "900 K": [-849, -651, -452, -251]}, "seebeck_coefficient_by_axis_microvolt_per_K": {"a": {"300 K": [-827, -628, -430, -230], "600 K": [-856, -657, -459, -258], "900 K": [-864, -666, -467, -266]}, "c": {"300 K": [-825, -627, -428, -229], "600 K": [-859, -660, -462, -261], "900 K": [-868, -670, -471, -270]}}, "conductivity_over_relaxation_time_1e18_per_ohm_m_s": {"300 K": [0.00024, 0.0024, 0.024, 0.22], "600 K": [0.0001, 0.001, 0.01, 0.095], "900 K": [6.4e-05, 0.00064, 0.0064, 0.061]}, "conductivity_over_relaxation_time_by_axis_1e18_per_ohm_m_s": {"a": {"300 K": [0.00012, 0.0012, 0.012, 0.11], "600 K": [5.1e-05, 0.00051, 0.0051, 0.048], "900 K": [3.2e-05, 0.00032, 0.0032, 0.03]}, "c": {"300 K": [0.00048, 0.0048, 0.047, 0.43], "600 K": [0.0002, 0.002, 0.02, 0.19], "900 K": [0.00013, 0.0013, 0.013, 0.12]}}, "fermi_level_above_the_conduction_band_bottom_eV": {"300 K": [-0.22, -0.16, -0.1, -0.04], "600 K": [-0.48, -0.36, -0.24, -0.12], "900 K": [-0.74, -0.56, -0.38, -0.2]}, "conductivity_mass_in_electron_masses": {"300 K": [120, 120, 120, 130], "600 K": [280, 280, 280, 300], "900 K": [440, 440, 440, 460]}, "seebeck_mass_in_electron_masses": {"300 K": [13, 13, 13, 12], "600 K": [8.4, 8.4, 8.3, 7.9], "900 K": [6.0, 6.0, 6.0, 5.7]}, "highest_power_factor_over_relaxation_time_1e10_W_per_m_K2_s": {"300 K": 1.1, "600 K": 0.64, "900 K": 0.44}, "doping_at_that_power_factor_per_cm3": {"300 K": 1e+21, "600 K": 1e+21, "900 K": 1e+21}, "seebeck_coefficient_at_that_power_factor_microvolt_per_K": {"300 K": -229, "600 K": -260, "900 K": -269}, "gap_of_these_bands_eV": 5.16}, "ground_state": {"method": "r²SCAN", "program": "dft", "energy_above_hull_meV_per_atom": 0, "magnetic_order": "none"}, "notes_on_the_results": {"notes": ["The electrons are so heavy that they may hop rather than move in bands, which the calculation assumes.", "The bands are r²SCAN's, corrected by a fit to HSE06's own levels at 35 k-points. Near the edges the fit misses a point that is left out of it by about 1 meV, on average.", "The bands have a gap of 5.16 eV, against a gap of 3.60 eV in r²SCAN with spin–orbit coupling.", "Within 0.3 eV of their bottom, the conduction bands have minima at Γ (one valley), at X (one valley, 0.02 eV higher), at Γ (one valley, shared by 2 bands, 0.04 eV higher) and at Γ (one valley, shared by 2 bands, 0.07 eV higher). Valleys with a barrier of under 15 meV between them count as one. Where two bands cross, the interpolation can make the crossing look like a valley.", "The sums count the calculated bands' states within 1.2 eV of the band edges, with BoltzTraP2's limit on the Fermi function's argument (fd._FD_XMAX) set to 60. For the second set, our script finds the mean squared velocity at each energy in bins of 0.005 meV, on up to eight randomly shifted k-meshes.", "BoltzTraP2 interpolated the bands from 278 k-points that symmetry leaves distinct, and misses further points near the edges by about 1 meV. The crystal's lattice planes lie up to 8.4 Å apart, so each k-point near a band edge was put on a line of 16 across the zone, at right angles to those planes. As a check, the sums were repeated with lines of half as many, with other random shifts. That changes the given tables of Seebeck coefficients and conductivities by 1% or less, with a coefficient's size taken as at least 86 μV/K and at most 500.", "The highest power factor is sought among the dopings of 10¹⁷ to 10²¹ per cm³ that give the coefficient the carriers' own sign, and leave the Fermi level within 0.5 eV of the gap. At 300, 600 and 900 K it is still rising at one of those limits."]}, "run_times": {"this_property": ["r²SCAN+SOC single point with band energies, 6 runs (22 atoms, 24 k-points): from 12 s (bands at 9 k-points) to 66 s (bands at 77 k-points) on 16 vCPUs, summing to 3.2 min.", "Gaussian-process model of a hybrid's correction to the bands, 3 runs: 1 to 2 s each on 4 vCPUs (Intel Xeon), summing to 4 s.", "HSE06+SOC single point with band energies, 3 runs (22 atoms, 8 k-points, light settings): from 1.8 min to 3.9 min (both of those: bands at 9 k-points) on 32 vCPUs (Intel Xeon), summing to 7.8 min.", "r²SCAN+SOC single point with band energies, 3 runs (22 atoms, 24 k-points): from 35 s (bands at 60 k-points) to 87 s (bands at 59 k-points) on 16 vCPUs (Intel Xeon), summing to 2.7 min.", "BoltzTraP2, band interpolation and Boltzmann transport, 2 runs (22 atoms, 12 bands): 14 s (165 irreducible k-points) and 20 s (278 irreducible k-points) on 4 vCPUs (AMD EPYC).", "BoltzTraP2, band interpolation and search for valleys (22 atoms, 12 bands, 105 irreducible k-points): 3 s on 4 vCPUs (AMD EPYC).", "Together these used 5.8 vCPU-hours."]}}